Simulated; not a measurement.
{"formula": "Ba6PN2", "space_group": "C2/m", "property": "one free layer's structure and bands, and the energy to peel it off the crystal", "method": {"name": "r²SCAN+rVV10", "program": "dft", "known_error": "In our tests its exfoliation energies lay within the wide scatter of measurements for three crystals and 35% under the one measurement for a fourth, and of gapless layers only graphene has been compared, whose work function it put 0.3 eV too low."}, "notes": ["The layer's values leave out spin–orbit coupling.", "The layer was relaxed with about 14 Å of vacuum between its images, keeping its symmetry, and wasn't tested for distortions or unstable vibrations. Its cell is converged to about 0.3% by its stress, with any steps made between relaxations in fixed cells.", "The space group and the ground state are the bulk crystal's, as are the sizes of the errors in the later notes, though their warnings about the method hold for the layer too."], "caution": "Some of these results are doubtful; see the notes after them.", "values": {"exfoliation_energy_meV_per_Å2": 43.9, "exfoliation_energy_meV_per_atom": 223, "layer_band_gap_eV": 0.0, "layer_states_at_fermi_level_per_eV_per_atom": 1.06, "layer_work_function_eV": 3.06, "layer_magnetic_order": "none", "layer_thickness_between_outermost_nuclei_Å": 3.25, "layer_strain_when_freed_percent": {"least": -0.5, "greatest": -0.1}, "layer_spacing_in_the_crystal_Å": 7.75, "shortest_contact_between_layers_Å": 5.11}, "structure": {"free_layer": {"layer_group_in_its_standard_setting": "c2/m11", "cell": {"a": 4.171, "b": 11.068, "gamma": 100.86}, "columns": ["element", "x", "y", "height_Å"], "atoms": [["Ba", 0.5723, 0.1446, -1.623], ["Ba", 0.8781, 0.7562, -1.588], ["Ba", 0.2234, 0.4468, -1.438], ["Ba", 0.7766, 0.5532, 1.438], ["Ba", 0.1219, 0.2438, 1.588], ["Ba", 0.4277, 0.8554, 1.623], ["P", 0.0, 0.0, 0.0], ["N", 0.3272, 0.6544, -0.087], ["N", 0.6728, 0.3456, 0.087]], "relaxed_in": "r²SCAN+rVV10"}, "bulk_crystal": {"cell": {"a": 17.05, "b": 4.192, "c": 10.667, "beta": 111.94}, "sites": [["Ba", "4i", 0.1909, 0, 0.1767], ["Ba", "4i", 0.1606, 0, 0.5064], ["Ba", "4i", 0.5018, 0, 0.7895], ["P", "2a", 0, 0, 0], ["N", "4i", 0.3255, 0, 0.6569]], "relaxed_in": "r²SCAN+rVV10", "starting_structure": "a calculated one from the Alexandria database"}}, "ground_state": {"method": "r²SCAN+rVV10", "program": "dft", "energy_above_hull_meV_per_atom": 59, "magnetic_order": "none"}, "notes_on_the_results": {"notes": ["Those differ slightly, which adds to the error of any difference between the runs, and can by itself fail a check.", "The shortest contact between the crystal's layers is Ba–Ba, which may be partly a chemical bond, unlike those in the van der Waals crystals of our tests.", "The remaining notes are on the crystal's structure and ground state.", "The crystal's relaxation moved far from the starting structure."]}, "run_times": {"this_property": ["r²SCAN+rVV10 single point, 7 runs (9 atoms, 585 k-points): 24 to 31 s each on 16 vCPUs (AMD EPYC), summing to 3.1 min.", "r²SCAN+rVV10 single point, 2 runs (9 atoms, 65 k-points, cell with vacuum): 19 to 22 s each on 16 vCPUs (AMD EPYC).", "r²SCAN+rVV10 relaxation in a fixed cell, 5 runs (9 atoms, 65 k-points, cell with vacuum): from 58 s (3 steps) to 2.1 min (7 steps) on 16 vCPUs (AMD EPYC), summing to 6.3 min.", "r²SCAN+rVV10 single point with band energies (9 atoms, 65 k-points, bands at 114 k-points, cell with vacuum): 41 s on 16 vCPUs (AMD EPYC).", "Together these used 2.9 vCPU-hours."]}}